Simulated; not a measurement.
{"formula": "K2TlNi3F12", "space_group": "R-3m", "property": "Bader charges", "method": {"name": "r²SCAN+U (U = 2.4 eV on Ni), with Bader's analysis of the density", "program": "our DFT code", "known_error": "In our tests on over 100 crystals, our DFT code's and VASP's mean charges of an element differed by 0.01 e in the median, and by about 0.3 e at most, in perchlorates, where our DFT code's match a calculation with all the electrons."}, "notes": ["A Bader charge is not an oxidation state: in a salt it's usually smaller, and in an alloy it also counts how the atoms share the space.", "Our own script averages the atoms' charges, and gives any maximum of the density on a bond between two like atoms of a non-metal or metalloid to those atoms.", "Electrons between the atoms, as in an electride, count as an atom's unless the density has a maximum there.", "The values leave out spin–orbit coupling.", "The remaining notes are on the crystal's structure and ground state.", "r²SCAN+U can choose the wrong magnetic order, or give one to a crystal that really has none."], "caution": "The crystal's structure or ground state is in some doubt; see the notes after the results.", "values": {"mean_charges_e": {"K": 0.94, "Tl": 1.93, "Ni": 1.6, "F": -0.72}, "mean_basin_volumes_Å3": {"K": 23.8, "Tl": 15.3, "Ni": 7.9, "F": 14.9}}, "structure": {"cell": {"a": 7.232, "c": 17.813}, "sites": [["K", "6c", 0, 0, 0.383], ["Tl", "3a", 0, 0, 0], ["Ni", "9d", 0.5, 0, 0.5], ["F", "18h", 0.1301, 0.8699, 0.1712], ["F", "18h", 0.1566, 0.8434, 0.9455]], "relaxed_in": "r²SCAN+U (U = 2.4 eV on Ni)", "starting_structure": "a calculated one from the Alexandria database"}, "ground_state": {"method": "r²SCAN+U", "program": "our DFT code", "energy_above_hull_meV_per_atom": 52, "magnetic_order": "ferromagnetic", "kind_of_order_is_decided_in_this_method": false}, "notes_on_the_results": {"notes": ["The remaining notes are on the crystal's structure and ground state.", "The magnetic order is undecided, since the lowest states are too close to rank with confidence.", "The crystal comes out as a metal with its U, which suits insulators: a U favours moments, and an order of charges or orbitals that would open a gap can be missed."]}, "run_times": {"this_property": ["Our DFT code, r²SCAN+U single point with Bader charges (18 atoms, 400 k-points, spin-polarised): 50 s on 16 vCPUs (Intel Xeon)."]}}